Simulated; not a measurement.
{"material": "amorphous Ba₄₅Te₅₅ oxide", "nominal_atomic_percent": {"Ba": 17.65, "O": 60.78, "Te": 21.57}, "how_its_cells_were_made": "The learned potential PET-MAD-S 1.6 cooled 6 melts of about 102 atoms (starting temperature 3600 to 3900 K) at 78 to 86 K/ps, with its pressure corrected to DFT's, to 45% of their starting temperature, and then to 300 K in a few ps. VASP, in r²SCAN+rVV10 without spin, then relaxed each glass's atoms and volume at 0 K. Springs kept the hot anions from pairing. So fast a quench leaves more disorder than a real glass has, and the composition may really crystallise or unmix.", "cell": "Number 5 of 6. One cell's values scatter about the glass's.", "atoms_in_the_cell": {"Ba": 18, "O": 62, "Te": 22}, "structure": {"method": "A learned potential's quench, last relaxed in r²SCAN+rVV10 by our DFT code.", "cubic_cell_side_angstrom": 12.415, "positions_angstrom": {"Ba": [[10.23, 3.62, 11.51], [4.41, 6.44, 7.12], [1.8, 0.52, 10.61], [5.29, 10.9, 10.91], [5.58, 2.25, 5.01], [12.09, 10.48, 8.34], [10.44, 3.23, 3.84], [7.77, 12.37, 2.35], [5.31, 9.87, 4.63], [11.55, 6.14, 6.41], [7.83, 6.34, 4.73], [1.71, 5.62, 10.92], [11.17, 9.74, 3.2], [1.51, 0.37, 4.72], [4.72, 2.74, 8.82], [7.45, 7.89, 9.1], [9.46, 10.93, 11.16], [9.38, 7.1, 0.85]], "O": [[1.44, 5.78, 1.64], [11.35, 7.08, 2.57], [0.0, 4.94, 4.01], [3.83, 3.87, 6.5], [0.5, 11.61, 2.29], [12.32, 0.74, 8.72], [0.01, 1.9, 2.9], [4.27, 12.29, 5.8], [7.02, 2.89, 7.1], [0.53, 8.32, 7.0], [3.01, 2.59, 4.16], [1.17, 5.17, 7.96], [8.54, 10.56, 4.74], [7.68, 2.55, 3.48], [7.72, 1.07, 9.48], [2.84, 3.9, 0.1], [6.97, 5.66, 7.33], [1.76, 10.86, 6.62], [6.03, 1.8, 0.95], [9.81, 11.95, 8.5], [5.21, 1.15, 10.86], [10.08, 8.81, 9.67], [2.73, 10.43, 9.94], [7.83, 9.06, 0.13], [4.1, 11.94, 0.59], [8.82, 5.02, 2.58], [5.82, 4.68, 3.59], [5.21, 0.36, 3.07], [7.46, 10.62, 9.28], [4.85, 8.71, 9.13], [11.36, 11.05, 5.61], [10.09, 6.23, 10.99], [8.94, 2.64, 1.14], [1.25, 1.38, 0.6], [10.41, 1.18, 10.72], [6.62, 7.15, 2.04], [7.36, 12.21, 12.12], [6.68, 9.95, 2.43], [0.02, 3.97, 0.23], [7.3, 8.6, 6.33], [5.33, 7.12, 4.62], [6.69, 6.66, 11.21], [4.31, 5.54, 9.78], [5.55, 12.37, 8.31], [9.68, 6.56, 8.2], [9.88, 8.1, 5.15], [6.39, 3.91, 10.64], [3.24, 8.05, 11.43], [12.23, 10.97, 10.99], [11.49, 1.45, 5.66], [2.06, 3.08, 9.65], [3.1, 5.54, 4.37], [0.16, 8.07, 10.97], [1.16, 8.72, 2.36], [4.05, 8.56, 2.56], [11.69, 3.57, 9.23], [2.76, 10.6, 3.8], [9.25, 4.46, 6.09], [3.3, 8.59, 6.18], [2.94, 0.66, 8.15], [10.2, 0.13, 3.47], [10.96, 9.44, 0.53]], "Te": [[6.22, 8.76, 1.09], [8.98, 9.41, 6.15], [0.87, 3.32, 8.24], [10.54, 1.3, 8.87], [1.62, 9.18, 5.7], [7.51, 12.13, 8.2], [2.69, 9.79, 2.12], [7.6, 3.69, 1.98], [6.91, 1.54, 11.5], [2.43, 3.97, 5.24], [8.18, 4.25, 7.64], [12.15, 0.71, 1.51], [10.89, 7.13, 9.56], [5.39, 5.34, 11.33], [3.84, 11.62, 7.47], [3.06, 8.59, 9.67], [1.49, 3.67, 1.34], [0.62, 6.56, 3.18], [4.74, 6.16, 3.15], [10.22, 0.11, 5.36], [4.34, 1.06, 1.58], [0.25, 9.54, 12.14]]}}, "density": {"method": "The volume that VASP's r²SCAN+rVV10 gave after the learned potential's quench.", "known_error": "It was 4% from the measured density (root mean square) in 45 oxide glasses and dense films.", "g_per_cm3": 5.44}, "thermal_conductivity": {"method": "Calculated by the harmonic theory of Allen and Feldman, in r²SCAN+rVV10 without spin, by our plane-wave PAW DFT code. That relaxed the cell's atoms again at its volume, to 0.003 eV/Å, and found its force constants by perturbation theory, at 500 eV and Γ. They were interpolated to 4×4×4 wavevectors, with the long-ranged forces of the Born charges. A mode's diffusivity sums its couplings to the others by the heat flux, and we gave that sum's delta function a Gaussian's standard deviation of 0.65 meV, which is four spacings of the lower half of the modes. The modes have Bose–Einstein statistics, and the structure is frozen at every temperature. Anharmonicity, the long free paths of sound waves, any electrons' heat and a film's interfaces are left out.", "known_error": "It usually reads low, and it failed its check on films. For about 55 bulk oxide glasses at room temperature, it gave a median 0.8 of the measured value, and 0.65 to 1.1 for eight in ten. About a quarter of those were measured as diffusivities, which we multiplied by our own heat capacities. For 19 oxide and nitride films the median was 0.8 too, but that range was 0.5 to 1.6, and it predicted the changes between one laboratory's films no better than assuming none. In–Zn and In–Ga–Zn oxides read 0.45 to 0.75, and no oxide of Hf or Zr could be checked. Other temperatures are nearly unchecked, and the cold values can be much lower still, as Si₃N₄'s was at 100 K.", "cautions": ["Some of these results are doubtful; see the notes after them."], "at_300_k_w_per_m_k": 0.402, "along_x_y_and_z_at_300_k_w_per_m_k": [0.395, 0.438, 0.372], "by_temperature_w_per_m_k": {"100 K": 0.287, "150 K": 0.335, "200 K": 0.365, "250 K": 0.386, "300 K": 0.402, "400 K": 0.422, "500 K": 0.433, "600 K": 0.44}, "notes_on_the_results": {"cautions": ["In this cell, some interpolated modes away from Γ are imaginary, and are left out."]}}, "dielectric_response": {"method": "Perturbation theory in r²SCAN+rVV10 by our DFT code, on a shifted 2×2×2 mesh, with the ions' part from the harmonic modes at Γ. One soft mode can dominate that part in a cell.", "known_error": "These weren't themselves checked against measurements. In 356 oxide cells both constants were a median 2% above those of a method in VASP, whose static constant erred by about 25% against measured oxides. That one was 1.6 to 1.8 times too high for five of nine films with much La or Zr, and only 0.4 to 0.6 of the four highest measured constants, those of Nb₂O₅, SrTa₂O₆, LaLuO₃ and a bismuth borate.", "electronic_dielectric_constant": 3.7, "static_dielectric_constant": 25.7, "mean_born_charges_e": {"Ba": 2.8, "O": -1.96, "Te": 3.23}}, "run_times": ["r²SCAN+rVV10 relaxation, perturbation theory with a field and Allen–Feldman sums in our DFT code (102 atoms): 929 s on 16 vCPUs (AMD EPYC)."]}